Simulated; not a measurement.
{"formula": "VPt6Ga", "space_group": "P4/mmm", "property": "relaxed structure and formation energy", "method": {"name": "r²SCAN", "program": "our DFT code", "known_error": "On magnetic metals in our tests, it missed measured formation enthalpies by 0.08 eV per atom and volumes by 2% on average. Its competing phases and elements may have used any of our builds. Put on one zero, their energies agreed within 0.13 meV per atom in nine of ten, but about one magnetic run in fifty ended in another state."}, "notes": ["A learned potential took the relaxation's first steps, and DFT finished it. No distortion of lower symmetry was looked for, except any that an order of spins or orbitals brings, so the crystal may be unstable against one.", "The values with spin–orbit coupling rest on a further run, with no atom moved and the spins started along c. All the others leave it out. In our tests on six compounds, our DFT code and VASP differed by 0.01 eV per atom on average in the coupling's effect on the formation energy.", "The hull is built from a list of measured and predicted phases of these elements, in the same method. Most of those were relaxed by a learned potential and then loosely by DFT, which in a few left the potential's cell as it was.", "In our tests the cohesive energies of 22 transition metals missed by 0.4 eV per atom on average, and a compound carries its elements' errors in proportion.", "The states at the Fermi level are averaged over about 0.1 eV.", "A label such as Pt1 counts that element's sites, in the structure's order.", "The formation energy is relative to bcc V, fcc Pt and α-Ga.", "Our list of phases has no other structure of this formula, so none was compared.", "r²SCAN can give a metal moments that are too large, or that the real one lacks, and can choose the wrong order."], "caution": "Some of these results are doubtful; see the notes after them.", "structure": {"cell": {"a": 3.9, "c": 7.811}, "sites": [["V", "1a", 0, 0, 0], ["Pt", "1c", 0.5, 0.5, 0], ["Pt", "1d", 0.5, 0.5, 0.5], ["Pt", "4i", 0, 0.5, 0.2453], ["Ga", "1b", 0, 0, 0.5]], "relaxed_in": "r²SCAN", "before_relaxation": {"source": "a calculated one, made by putting other elements into a structure from the Materials Project or the Crystallography Open Database and relaxing it with the learned potential PET-OMat", "space_group": "P4/mmm", "cell": {"a": 3.93, "c": 7.856}, "sites": [["V", "1a", 0, 0, 0], ["Pt", "1c", 0.5, 0.5, 0], ["Pt", "1d", 0.5, 0.5, 0.5], ["Pt", "4i", 0, 0.5, 0.2424], ["Ga", "1b", 0, 0, 0.5]]}}, "values": {"formation_energy_eV_per_atom": -0.516, "energy_above_hull_meV_per_atom": 0, "cohesive_energy_eV_per_atom": 5.72, "band_gap_eV": 0.0, "states_at_fermi_level_per_eV_per_atom": 0.63, "unenhanced_sommerfeld_coefficient_mJ_per_K2_per_mol_of_atoms": 1.49, "density_g_per_cm3": 18.05, "volume_Å3_per_atom": 14.85, "magnetic_order": "antiferromagnetic", "kind_of_order_is_decided_in_this_method": false, "net_moment_μB_per_formula_unit": 0.0, "formation_energy_with_spin_orbit_eV_per_atom": -0.494, "band_gap_with_spin_orbit_eV": 0.0, "states_at_fermi_level_with_spin_orbit_per_eV_per_atom": 0.58, "dimensions_of_bonding": 3, "is_polar": false, "nearest_neighbours_Å": {"Pt–Pt": 2.73, "V–Pt": 2.73, "Pt–Ga": 2.76}, "neighbours": {"V": "12 Pt (8 at 2.73 and 4 at 2.76 Å) [cuboctahedron]", "Pt1": "8 Pt at 2.73 Å and 4 V at 2.76 Å [cuboctahedron]", "Pt2": "4 Ga at 2.76 Å and 8 Pt at 2.79 Å [cuboctahedron]", "Pt3": "2 V at 2.73 Å, 8 Pt (2 at 2.73, 4 at 2.76 and 2 at 2.79 Å) and 2 Ga at 2.79 Å [cuboctahedron]", "Ga": "12 Pt (4 at 2.76 and 8 at 2.79 Å) [cuboctahedron]"}, "shortest_distances_of_other_pairs_Å": {"V–V": 3.9, "Ga–Ga": 3.9, "V–Ga": 3.91}, "lowest_mixture_of_other_formulas": [{"formula": "VPt9Ga2", "space_group": "P4/mmm", "share_of_atoms": 0.5, "formation_energy_eV_per_atom": -0.503, "structure_is_from": "Alexandria"}, {"formula": "V2Pt9Ga", "space_group": "P4/mmm", "share_of_atoms": 0.5, "formation_energy_eV_per_atom": -0.517, "structure_is_from": "Alexandria"}], "energy_above_that_mixture_meV_per_atom": -6}, "notes_on_the_results": {"notes": ["The relaxed crystal is itself among the listed phases, one built by analogy with a form of VNi₆Ga.", "The magnetic order is undecided, since the lowest states are too close to rank with confidence."]}, "run_times": {"relaxation_and_ground_state": ["The learned potential PET-OMat, first guess at the structure, which DFT may not use (8 atoms): 10 s on 4 vCPUs (AMD EPYC).", "Our DFT code, r²SCAN single point, 11 runs: from 10 s (8 atoms, 384 k-points, light settings) to 33 s (16 atoms, 196 k-points, spin-polarised, light settings) on 4 vCPUs (AMD EPYC), summing to 3.8 min.", "Our DFT code, r²SCAN single point, 5 runs (spin-polarised): from 14 s (16 atoms, 192 k-points, light settings) to 24 s (16 atoms, 392 k-points) on 16 vCPUs (AMD EPYC), summing to 1.7 min.", "Our DFT code, r²SCAN relaxation (8 atoms, 294 k-points, spin-polarised, 4 steps): 10 s on 16 vCPUs (AMD EPYC).", "Our DFT code, r²SCAN single point with band energies (16 atoms, 392 k-points, bands at 111 k-points, spin-polarised): 34 s on 16 vCPUs (AMD EPYC).", "Our DFT code, r²SCAN single point with density of states (16 atoms, 98 k-points, 784-point k-mesh for the density of states, spin-polarised): 26 s on 16 vCPUs (AMD EPYC).", "Our DFT code, r²SCAN+SOC single point with density of states (16 atoms, 98 k-points, 784-point k-mesh for the density of states): 1.7 min on 16 vCPUs (AMD EPYC).", "Together these used 88 vCPU-minutes."]}}